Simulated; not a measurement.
{"formula": "Cu3ScS3", "space_group": "R-3", "property": "phonon spectrum", "method": {"name": "harmonic phonons by finite displacements in r²SCAN", "program": "The DFT code for the forces and phonopy 4.13 for the interpolation, with our own scripts for the force constants and sums", "known_error": "In our tests of r²SCAN on insulators without moments, the highest optical frequency at Γ, without any longitudinal shift, was typically 1.3% from the measured one (91 crystals) and the entropy at 298 K 1.2% (62), with nine in ten within about 6 and 4%, but one soft polar mode was 30% too low."}, "notes": ["The force constants are from frozen waves at 4 distinct wavevectors, on a superlattice that is at least 13 Å across.", "The LO–TO splitting is from Born charges and ε∞ found by perturbation theory with r²SCAN.", "The optical frequencies at Γ are without the shift of the longitudinal modes.", "The sums over the modes are given whether or not the crystal survives to each temperature, and leave out anharmonicity and thermal expansion.", "An instability between the calculated wavevectors could be missed, as could a weak one to a uniform strain.", "The Debye temperature is that of a Debye spectrum with the same mean frequency, and can lie far from the usual one, which rests on the sound waves.", "The dispersion's lines are in the reciprocal axes of the conventional cell, and run from Γ up to the wave that doubles the primitive cell. A point with * is interpolated, which is least sure for the lowest branches, and can make a real mode imaginary. At ζ = 0 the longitudinal modes have their shift for that direction.", "Wavevectors q are in the reciprocal axes of the conventional cell.", "The remaining notes are on the crystal's structure and ground state.", "r²SCAN puts Cu's and Ag's filled d levels too high, so such a compound's gap is typically 0.6 to 1.1 eV too narrow, and can close."], "values": {"has_imaginary_modes": false, "highest_frequency_cm-1": 355, "optical_frequencies_at_gamma_cm-1": [79, 79, 82, 85, 85, 88, 90, 90, 103, 106, 108, 108, 114, 114, 115, 138, 138, 143, 165, 187, 187, 235, 235, 244, 256, 256, 260, 260, 263, 263, 281, 291, 308, 308, 316, 321, 321, 324, 334], "highest_longitudinal_frequency_at_gamma_cm-1": 340, "frequencies_at_zone_boundary_cm-1": {"q = (1/2, 0, 1/2)": [60, 65, 66, 69, 75, 79, 84, 92, 95, 95, 97, 99, 101, 104, 107, 109, 111, 115, 132, 160, 164, 176, 185, 191, 235, 236, 247, 253, 259, 263, 267, 280, 281, 284, 286, 287, 300, 308, 316, 327, 327, 336], "q = (0, 0, 3/2)": [61, 61, 63, 63, 82, 82, 82, 84, 92, 92, 97, 104, 107, 111, 111, 112, 112, 115, 144, 144, 144, 190, 190, 196, 235, 235, 258, 259, 259, 264, 264, 268, 268, 270, 297, 310, 310, 312, 312, 312, 342, 355], "q = (0, 1/2, 1)": [64, 69, 72, 73, 74, 83, 86, 88, 88, 92, 94, 99, 103, 104, 110, 111, 113, 120, 134, 160, 166, 179, 181, 195, 239, 241, 252, 255, 258, 267, 269, 276, 276, 284, 285, 300, 301, 314, 316, 318, 321, 337]}, "dispersion_cm-1": {"(ζ, 0, 0)": {"ζ = 0": [0, 0, 0, 79, 79, 82, 85, 85, 88, 90, 90, 103, 106, 108, 108, 114, 115, 116, 138, 140, 143, 165, 187, 187, 235, 244, 256, 256, 259, 260, 260, 263, 281, 291, 296, 308, 316, 321, 321, 324, 327, 334], "ζ = 3/4*": [58, 62, 71, 75, 76, 80, 83, 84, 94, 95, 98, 100, 102, 109, 110, 111, 112, 113, 134, 149, 155, 183, 188, 191, 239, 245, 251, 253, 256, 263, 266, 271, 279, 281, 294, 298, 304, 309, 317, 323, 333, 339], "ζ = 3/2": [64, 69, 72, 73, 74, 83, 86, 88, 88, 92, 94, 99, 103, 104, 110, 111, 113, 120, 134, 160, 166, 179, 181, 195, 239, 241, 252, 255, 258, 267, 269, 276, 276, 284, 285, 300, 301, 314, 316, 318, 321, 337]}, "(ζ, ζ, 0)": {"ζ = 0": [0, 0, 0, 79, 79, 82, 85, 85, 88, 90, 90, 103, 106, 108, 108, 114, 115, 116, 138, 140, 143, 165, 187, 187, 235, 244, 256, 256, 259, 260, 260, 263, 281, 291, 296, 308, 316, 321, 321, 324, 327, 334], "ζ = 1/3*": [64, 66, 68, 72, 74, 80, 87, 89, 92, 94, 95, 99, 101, 104, 108, 110, 112, 115, 138, 162, 167, 175, 177, 198, 239, 242, 245, 253, 256, 261, 274, 276, 279, 283, 284, 293, 306, 308, 315, 325, 326, 331], "ζ = 1/2": [64, 69, 72, 73, 74, 83, 86, 88, 88, 92, 94, 99, 103, 104, 110, 111, 113, 120, 134, 160, 166, 179, 181, 195, 239, 241, 252, 255, 258, 267, 269, 276, 276, 284, 285, 300, 301, 314, 316, 318, 321, 337]}, "(0, 0, ζ)": {"ζ = 0": [0, 0, 0, 79, 79, 82, 85, 85, 88, 90, 90, 103, 106, 108, 108, 114, 114, 115, 138, 138, 143, 170, 187, 187, 235, 235, 256, 256, 260, 260, 263, 263, 276, 281, 308, 308, 316, 321, 321, 324, 332, 340], "ζ = 3/4*": [36, 36, 70, 78, 78, 81, 81, 81, 88, 91, 91, 103, 107, 108, 108, 114, 114, 115, 141, 141, 143, 178, 188, 188, 235, 235, 256, 256, 259, 259, 269, 270, 270, 279, 305, 307, 307, 313, 318, 318, 339, 349], "ζ = 3/2": [61, 61, 63, 63, 82, 82, 82, 84, 92, 92, 97, 104, 107, 111, 111, 112, 112, 115, 144, 144, 144, 190, 190, 196, 235, 235, 258, 259, 259, 264, 264, 268, 268, 270, 297, 310, 310, 312, 312, 312, 342, 355]}}, "density_of_states": {"bin_width_cm-1": 20, "percent_of_modes": [0, 0, 2, 11, 15, 15, 2, 3, 4, 5, 0, 2, 9, 10, 7, 8, 7, 0]}, "mean_frequency_cm-1": 184, "mean_frequency_by_element_cm-1": {"Cu": 110, "Sc": 182, "S": 259}, "debye_temperature_of_the_mean_frequency_K": 353, "widest_gap_cm-1": 31, "branch_groups": [{"branches": 18, "range_cm-1": [0, 120], "kinetic_energy_percent": {"Cu": 86, "S": 11}}, {"branches": 6, "range_cm-1": [132, 199], "kinetic_energy_percent": {"Sc": 71, "Cu": 16, "S": 13}}, {"branches": 18, "range_cm-1": [230, 355], "kinetic_energy_percent": {"S": 85}}], "zero_point_energy_meV_per_atom": 34.3, "vibrational_free_energy_meV_per_atom": {"50 K": 34, "100 K": 30, "200 K": 12, "298 K": -17, "600 K": -148, "1000 K": -381}, "vibrational_entropy_J_per_K_mol_atoms": {"50 K": 3.6, "100 K": 11.1, "200 K": 23.7, "298 K": 32.6, "600 K": 49.3, "1000 K": 61.9}, "isochoric_heat_capacity_J_per_K_mol_atoms": {"50 K": 7.2, "100 K": 14.7, "200 K": 21.1, "298 K": 23.0, "600 K": 24.4, "1000 K": 24.8}, "isochoric_specific_heat_at_298_K_J_per_g_K": 0.486, "mean_on_site_force_constant_N_per_m": {"Cu": 56, "Sc": 97, "S": 136}, "rms_displacement_along_one_axis_at_298_K_Å": {"Cu": 0.12, "Sc": 0.09, "S": 0.086}, "rms_displacement_along_one_axis_at_0_K_Å": {"Cu": 0.053, "Sc": 0.049, "S": 0.049}, "rms_displacement_by_axis_at_298_K_Å": {"Cu": {"c": 0.124, "perpendicular to c": 0.117}, "Sc": {"c": 0.09, "perpendicular to c": 0.09}, "S": {"c": 0.087, "perpendicular to c": 0.086}}}, "structure": {"cell": {"a": 6.534, "c": 18.449}, "sites": [["Cu", "18f", 0.0001, 0.335, 0.1239], ["Sc", "6c", 0, 0, 0.3337], ["S", "18f", 0.0014, 0.3388, 0.9204]], "relaxed_in": "r²SCAN", "starting_structure": "a calculated one from the Materials Project"}, "ground_state": {"method": "r²SCAN", "program": "dft", "energy_above_hull_meV_per_atom": 10, "magnetic_order": "none"}, "notes_on_the_results": {"notes": ["The zone's boundary is listed only where a wave doubles the cell. The softest mode there has 75% of its kinetic energy on Cu and 16% on S. Cu moves furthest."]}, "run_times": {"this_property": ["r²SCAN single point (14 atoms, 128 k-points): 17 s on 4 vCPUs (AMD EPYC).", "r²SCAN single point, 63 runs: from 10 s (14 atoms, 128 k-points) to 39 s (28 atoms, 64 k-points) on 16 vCPUs, summing to 29 min.", "r²SCAN DFPT permittivity and Born charges with their ground state (14 atoms, 100 k-points, further k-points of its own for the field's response): 42 s on 16 vCPUs (AMD EPYC).", "phonopy, phonon spectrum and thermal properties from given force constants (14 atoms): 6 s on 4 vCPUs (AMD EPYC).", "phonopy, phonon density of states from given force constants (14 atoms): 4 s on 4 vCPUs (AMD EPYC).", "phonopy, phonon dispersion from given force constants (14 atoms): 2 s on 4 vCPUs (AMD EPYC).", "Together these used 7.9 vCPU-hours."]}}